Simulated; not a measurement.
{"formula": "Y3RuAl3Sn2", "space_group": "P-62m", "property": "orbital make-up of the electronic states", "method": {"name": "r²SCAN, with Löwdin's projections of the states", "program": "our DFT code", "known_error": "In our tests on 61 crystals, our DFT code and VASP agreed within 0.05 eV on a centre and 1 point on a share nine times in ten, but another choice of orbitals often changes a share by 10 to 60% of itself, and typically moves a centre by 0.1 eV, or by 0.3 for an early metal's d and 0.7 for a metal's p."}, "notes": ["Our DFT code projects the states on free atoms' orbitals, made orthogonal by Löwdin's method, and our own script averages over energy, so counts and shares are approximate.", "A shell's centre is the mean energy of the middle 80% of its filled states, over all its element's atoms, and its marks are the means around their 10% and 90% points. Its count includes its share of the bonds, so a formally empty shell has one too.", "Energies are from the Fermi level, and states are counted down to −12 eV, or −17 for Y 4d, Al 3p, Sn 5s and Sn 5p. A shell may have gaps between its marks, so its centre is a mean and needn't be a level. Weight in a distant band can pull a mark far out, and the centre too.", "Densities of states are of both spins, and are converged to about 5%, except beside narrow peaks and in dips. Those at the Fermi level are averaged over about 0.1 eV, so beside a steep edge they take in its tail.", "The rest of the states lies in shells that aren't named, such as most elements' outer s, or in no orbital, as between the atoms. Most metals' empty p shells aren't projected on, so their neighbours' counts and shares take in part of that weight.", "The d shell of Y is wide enough to take in part of the neighbours' states, so its weight in the filled states and at the Fermi level can be too high.", "These states are calculated without spin–orbit coupling, which would split Sn 5p."], "structure": {"cell": {"a": 7.233, "c": 4.362}, "sites": [["Y", "3f", 0.3967, 0, 0], ["Ru", "1a", 0, 0, 0], ["Al", "3g", 0.7843, 0, 0.5], ["Sn", "2d", "1/3", "2/3", 0.5]], "relaxed_in": "r²SCAN", "starting_structure": "a calculated one from the Alexandria database"}, "values": {"filled_shells": {"Y 4d": {"electrons_per_atom": 2.1, "centre_eV": -2.25, "lower_mark_eV": -6.3, "upper_mark_eV": -0.5}, "Ru 4d": {"electrons_per_atom": 7.5, "centre_eV": -1.91, "lower_mark_eV": -3.6, "upper_mark_eV": -0.9}, "Al 3p": {"electrons_per_atom": 2.2, "centre_eV": -3.05, "lower_mark_eV": -7.3, "upper_mark_eV": -0.6}, "Sn 5s": {"electrons_per_atom": 1.2, "centre_eV": -7.89, "lower_mark_eV": -9.1, "upper_mark_eV": -4.1}, "Sn 5p": {"electrons_per_atom": 3.0, "centre_eV": -2.56, "lower_mark_eV": -5.3, "upper_mark_eV": -0.9}}, "states_at_the_fermi_level_per_eV_per_atom": 0.29, "mean_states_per_eV_per_atom_in_ranges_from_the_fermi_level": {"−1.5 to 0 eV": 0.64, "−0.3 to 0 eV": 0.31, "0 to 0.3 eV": 0.23, "0 to 1.5 eV": 0.39}, "shares_at_the_fermi_level_percent": {"Y 4d": 51, "Al 3p": 17, "Sn 5p": 12, "Ru 4d": 11, "the rest": 10}, "states_at_the_fermi_level_per_eV_per_atom_of_its_element": {"Y 4d": 0.45, "Ru 4d": 0.28, "Al 3p": 0.15, "Sn 5s": 0.003, "Sn 5p": 0.15}}, "ground_state": {"method": "r²SCAN", "program": "our DFT code", "energy_above_hull_meV_per_atom": 51, "magnetic_order": "none"}, "notes_on_the_results": {"notes": ["Within 1.5 eV of the Fermi level the density of states, per eV and atom and averaged over about 0.1 eV, is highest (1.22) at −1.45 eV. It stays above half of that from −2.73 to −1.07 eV, which reaches beyond those 1.5 eV. Within 1.5 eV of the Fermi level it is lowest (0.22) at +0.30 eV."]}, "run_times": {"this_property": ["Our DFT code, r²SCAN single point with density of states (9 atoms, 288 k-points, 1,815-point k-mesh for the density of states): 18 s on 16 vCPUs (AMD EPYC)."]}}